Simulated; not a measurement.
{"formula": "TbMn6Ge6", "space_group": "P6/mmm", "property": "altermagnetism and spin splitting", "method": {"name": "r²SCAN", "program": "our DFT code", "known_error": "Its classing of a given order agreed with a second analysis for all 137 antiferromagnets in our tests, so it is as sure as the calculated order and structure."}, "notes": ["The class leaves out the moments of the 4f electrons that are held in the core, and so holds only while those have no order of their own.", "The remaining notes are on the crystal's structure and ground state.", "Tb is calculated as trivalent, with its 4f electrons held in the core, so their moment and levels are left out. Its PAW file is pslibrary's, regenerated with an added f projector that was set by agreement with VASP.", "r²SCAN can give a metal moments that are too large, or that the real one lacks, and can choose the wrong order."], "structure": {"cell": {"a": 5.185, "c": 8.147}, "sites": [["Tb", "1a", 0, 0, 0], ["Mn", "6i", 0.5, 0, 0.2517], ["Ge", "2c", "1/3", "2/3", 0], ["Ge", "2d", "1/3", "2/3", 0.5], ["Ge", "2e", 0, 0, 0.3448]], "relaxed_in": "r²SCAN", "starting_structure": "a calculated one from the Materials Project"}, "values": {"is_altermagnet_without_4f_moments": false, "largest_spin_moment_within_a_sphere_without_4f_moments_μB": 2.46, "best_other_order_less_best_altermagnet_meV_per_magnetic_atom": -168}, "ground_state": {"method": "r²SCAN", "program": "our DFT code", "energy_above_hull_meV_per_atom": 38, "magnetic_order_without_4f_moments": "antiferromagnetic"}, "notes_on_the_results": {"notes": ["In the calculated order, spins are parallel out to 4.05 Å, and opposed in all of the Mn–Mn pairs at 4.10 Å and in none at 4.49 Å. The real crystal's pattern can be another.", "It isn't an altermagnet, since a translation takes one spin's atoms to the other's, which makes the two spins' bands the same at every k-point. Of the orders that were searched, the best altermagnet lies 168 meV per Mn higher. That compares the best order of each sort on the structure and k-points of the search's rougher runs, and so leaves out what each gains by relaxing."]}}